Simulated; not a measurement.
{"step": "NiCp(NO)* + H* → Ni(NO)* + CpH*", "abbreviations": {"CpH": "cyclopentadiene, C5H6", "Cp": "cyclopentadienyl, C5H5"}, "face": "NiSi(111)", "about": "Part of a network of reactions for the thermal atomic layer deposition of NiSi on itself. The slab was cut from the crystal at rev-vdW-DF2's lattice (a = 5.156, b = 3.364, c = 5.600 Å), and is 8.2 Å thick, with its lowest 57% of atoms held and Ni and Si outermost. In rev-vdW-DF2 it had the lowest surface energy, by only 1 to 3%, of 39 endings of 9 low-index faces that aren't polar, each in its smallest cell, at chemical potentials midway between those of the film's equilibria with its two neighbouring solids. In rev-vdW-DF2's tests of this slab with Cl, CO and an adatom, a finer k-mesh than the energies' moved an energy of adsorption by up to 0.01 eV (0.8%), a wider cell (where the site was the same) by 0.009 eV (0.7%), and more held layers by 0.03 eV (2.3%), where the percentages are of those energies' mean size.", "method": "Plane-wave PAW DFT in our DFT code. rev-vdW-DF2 made the structures and vibrations, from starts that learned potentials proposed, and r²SCAN+rVV10, optB88-vdW and RPBE are single points on those structures. optB88-vdW is close kin to rev-vdW-DF2, so their agreement shows little, and RPBE has no dispersion, so it binds large fragments too weakly. A star marks what is adsorbed. Each fragment is alone in its cell on a clean face, where a film that grows is crowded and rough. Energies are electronic, with no zero-point energy unless they say so. The slab is Ni42Si48, with its lowest 51 atoms held, in a cell of 1.16 nm² by 25 Å, with a dipole correction. Its k-mesh is 2×2 shifted for structures and 3×3 shifted for energies, which are extrapolated from a Gaussian smearing of 0.2 eV. Each energy had a search for lower electronic states. rev-vdW-DF2's also tested for a magnet, and the other methods have spin only where it found one. Wavenumbers are with the slab held still, so by the reduced mass the stretch of a bond to one of its atoms is too low, by up to about half where that atom is much the lighter. Reactants and products are each at their lowest found, and apart, from runs that aren't among those timed here. For a metal complex that any cycle doses, a whole silane, H2, O2, O3 and N2O, that is only among the forms in which it lands from the gas. Atoms count as bonded within 1.22 times the sum of their covalent radii plus 0.1 Å, and hollows of different stacking aren't told apart.", "search": "The learned potential PET-MAD began 64 scans, and refined the lowest. Another learned potential climbed from 32 copies of the lowest tops. DFT tried 2 of the lowest paths, and a lower one may exist. Moves between sites and conformers are taken to be faster than the step. One calculator jumped between all these structures, which is the likely cause of any warning on its trajectory's energy.", "known_errors": ["Against 15 barriers of small molecules on Ru, Rh, Ir and NiAl, derived from measurements (three are those of functionals that match molecular beams, one of them RPBE), the mean absolute error was 0.41 eV (46% of the mean size) in rev-vdW-DF2, 0.50 (55%) in r²SCAN+rVV10, 0.35 (39%) in optB88-vdW and 0.16 (18%) in RPBE. On average rev-vdW-DF2 put the 7 from the gas 0.56 eV (77%) too low, the 5 splittings on the surface 0.29 eV (31%) too low and the 3 recombinations 0.28 eV (22%) too high. In rev-vdW-DF2, 29 differences between them of over 0.2 eV (0.87 on average) were 58% off, and 86% had the right sign. So rev-vdW-DF2 missed our pass mark (0.2 eV and 25%, with differences under 50% off and 85% right in sign). RPBE met it. Trends between faces are barely tested. No measured case had a halogen, a precursor or a large ligand, or was on Mo or a silicide.", "In all 26 whole reactions that were checked against tabulated enthalpies (of metal halides, carbonyls and RuO₄), all four methods put the way from the gaseous precursor to the film too far uphill, by a mean 1.6 to 1.9 eV a molecule (47% to 57% of the mean size). Their spread doesn't show this error, and how it's shared among the steps is unknown.", "A random 162 steps were searched again on PET-MAD alone, about three times as hard and from another seed. In rev-vdW-DF2 its top was over 0.1 eV lower (about 14% of a typical barrier) in 24, and that much higher in 11. Only 10 of the lower ones were converged saddles that lead to the products, and those were at most 0.5 eV lower.", "As a test of the program alone, VASP made r²SCAN+rVV10 single points on the same structures for 1099 steps of smaller fragments without spin. Its barriers differed from our DFT code's by a mean 0.004 eV (0.6% of their mean size), and by at most 0.03."], "outcome": "On the lowest proposed path DFT couldn't converge this step's saddle, so the barrier is only an estimate, which may be too high or too low. The top is no stationary point: DFT relaxed it with its reacting coordinates held where PET-MAD's path was highest, and with springs on any other bond within the adsorbate that was about to part. Its distances from the slab were held too, as a first relaxation slid away from that point or was otherwise unsound. ", "reaction_energy_eV": {"rev-vdW-DF2": -0.19, "r²SCAN+rVV10": -0.07, "optB88-vdW": -0.01, "RPBE": -0.23, "range": "0.22 eV, 176% of their mean size (0.18 eV without RPBE)", "signs": "too near zero to tell"}, "in_rev-vdW-DF2": {"apart": {"NiCp(NO)*": "Ni to 1 Ni and 2 Si; N to 2 Si; O to 1 Si", "H*": "H to 1 Si", "Ni(NO)*": "Ni to 2 Ni and 3 Si", "CpH*": "C to 1 Si (×3); C to 1 Ni"}, "at_the_top": {"bonds_to_the_slab_Å": {"Ni1–Si(s)": [2.21, 2.33, 2.4], "Ni1–Ni(s)": [2.58], "N12–Si(s)": [1.76], "O13–Si(s)": [1.72], "H14–Ni(s)": [1.63]}, "own_bonds_Å": {"Ni1–C2": 2.29, "Ni1–C4": 2.15, "C2–C4": 1.42, "C4–C6": 1.44, "C6–C8": 1.41, "C2–C10": 1.45, "C8–C10": 1.4, "Ni1–N12": 2.07, "N12–O13": 1.39, "Ni1–H14": 1.62}, "bader_charge_e": -1.97, "bader_charges_e": {"Ni1": 0.03, "C2": -0.13, "C4": -0.13, "C6": -0.02, "C8": -0.02, "C10": -0.06, "N12": -0.77, "O13": -0.91}, "work_function_eV": {"clean": 4.92, "with_it": 4.96}, "d_band_centre_of_the_bonded_atoms_when_clean_eV": -1.9, "largest_move_of_a_slab_atom_Å": 0.36, "wavenumbers_cm-1": "6 48 74 85 96 137 148 161 204 282 328 350 383 501 547 551 563 704 747 772 785 802 806 857 879 969 1014 1029 1034 1111 1184 1244 1245 1289 1320 1396 1439 3077 3109 3119 3128 3145"}}, "notes": ["Past the top further bonds part, to give Ni* + CpH* + NO*, so the path doesn't end at the equation's products, and any backward rate follows only from detailed balance."], "run_times": ["a search for a fragment's poses with the learned potential PET-MAD (103 atoms): 1,452 s on 16 vCPUs (AMD EPYC).", "a search for a step's saddles with the learned potential PET-MAD (104 atoms): 4,404 s on 16 vCPUs (AMD EPYC).", "rev-vdW-DF2 search for a saddle and its ends in our DFT code, with the learned potential PET-MAD choosing the steps (104 atoms): 8,020 s on 16 vCPUs (AMD EPYC).", "rev-vdW-DF2 relaxation of a slab in our DFT code (90 atoms): 40 s on 16 vCPUs (AMD EPYC).", "rev-vdW-DF2 single point on a slab in our DFT code, with a search for lower electronic states, 3 runs (90 to 104 atoms): 27 to 561 s each on 16 vCPUs (AMD EPYC).", "r²SCAN+rVV10 single point on a slab in our DFT code, with a search for lower electronic states, 2 runs (90 to 104 atoms): 126 to 264 s each on 16 vCPUs (AMD EPYC).", "optB88-vdW single point on a slab in our DFT code, with a search for lower electronic states, 2 runs (90 to 104 atoms): 44 to 73 s each on 16 vCPUs (AMD EPYC).", "RPBE single point on a slab in our DFT code, with a search for lower electronic states, 2 runs (90 to 104 atoms): 29 to 61 s each on 16 vCPUs (AMD EPYC).", "searches for saddles and their ends with a learned potential, and not DFT (104 atoms): 42 s on one shared H100.", "rev-vdW-DF2 relaxation of a held top in our DFT code, with the learned potential PET-MAD choosing the steps (104 atoms): 180 s on 16 vCPUs (AMD EPYC).", "rev-vdW-DF2 force constants of an adsorbate by finite differences in our DFT code, 3 runs (104 atoms): 514 to 694 s each on 16 vCPUs (AMD EPYC)."]}